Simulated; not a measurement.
{"formula": "LaP", "space_group": "Fm-3m", "property": "relaxed structure and formation energy", "method": {"name": "r²SCAN+rVV10", "program": "dft", "known_error": "On compounds with a large volume per atom in our tests, it missed measured formation enthalpies by 0.06 eV per atom and volumes by 1.7% on average. Its competing phases and elements may have used one too. Put on one zero, their energies agreed within 0.13 meV per atom in nine of ten, but about one magnetic run in fifty ended in another state."}, "notes": ["A learned potential took the relaxation's first steps, and DFT finished it. No distortion of lower symmetry was looked for, except any that an order of spins or orbitals brings, so the crystal may be unstable against one.", "The hull is built from a list of measured and predicted phases of these elements, in the same method. Most of those were relaxed by a learned potential and then loosely by DFT, which in a few left the potential's cell as it was.", "The formation energy is relative to double hcp La and black P (measured enthalpies usually start from red P or else from white P, which lies higher).", "Our list of phases has no other structure of this formula, so none was compared."], "caution": "Some of these results are doubtful; see the notes after them.", "structure": {"cell": {"a": 6.05}, "sites": [["La", "4a", 0, 0, 0], ["P", "4b", 0.5, 0.5, 0.5]], "relaxed_in": "r²SCAN+rVV10", "before_relaxation": {"source": "a measured one from the Crystallography Open Database", "space_group": "Fm-3m", "cell": {"a": 6.025}, "sites": [["La", "4a", 0, 0, 0], ["P", "4b", 0.5, 0.5, 0.5]]}}, "values": {"formation_energy_eV_per_atom": -1.819, "energy_above_hull_meV_per_atom": 0, "cohesive_energy_eV_per_atom": 5.71, "band_gap_eV": 0.0, "states_at_fermi_level_per_eV_per_atom": 0.016, "unenhanced_sommerfeld_coefficient_mJ_per_K2_per_mol_of_atoms": 0.04, "density_g_per_cm3": 5.09, "volume_Å3_per_atom": 27.69, "magnetic_order": "none", "dimensions_of_bonding": 3, "is_polar": false, "nearest_neighbours_Å": {"La–P": 3.03}, "neighbours": {"La": "6 P at 3.03 Å [LaP₆ octahedron]", "P": "6 La at 3.03 Å"}, "lowest_mixture_of_other_formulas": [{"formula": "La6P5", "space_group": "C2/m", "share_of_atoms": 0.786, "formation_energy_eV_per_atom": -1.663, "structure_is_from": "Alexandria"}, {"formula": "LaP2", "space_group": "Cc", "share_of_atoms": 0.214, "formation_energy_eV_per_atom": -1.285, "structure_is_from": "the Materials Project"}], "energy_above_that_mixture_meV_per_atom": -237}, "measured": ["Measured at an unlisted temperature: a = 6.025 Å (Meng and Ren, Journal of Solid State Chemistry 95, 346, 1991; COD 1538844). The relaxed volume is 1.2% larger.", "The measured pressure of the first change of structure is about 24 GPa, to a distorted CsCl type (quoted by Vaitheeswaran et al., arXiv:cond-mat/0701778, 2007).", "Measured: Sommerfeld coefficient 0.4 mJ/(K²·mol of atoms) (specific heat).", "Measured: cohesive energy 1050 kJ/mol, or 5.441 eV per atom (heats of formation).", "Measured: cohesive energy 1050 kJ/mol (heats of formation).", "Measured: density 5.18 g/cm³ (cubic).", "Measured: density 5.157 g/cm³ (X-ray).", "Measured: formation enthalpy -72.2 kcal/mol (NaCl type).", "Measured: volume 27.34 Å³/atom (diffraction).", "Measured: volume 27.18 Å³/atom (diffraction)."], "notes_on_the_results": {"notes": ["The states at the Fermi level are averaged over about 0.1 eV. The mesh of k-points doesn't resolve so few, so they and the Sommerfeld coefficient are only rough.", "Through its 6 P, La shares edges with 12 La, and corners with 6 La (La–P–La 180°).", "The relaxed crystal is itself among the listed phases, one from the Materials Project, and the Materials Project or the COD lists a sample in its space group.", "No lower state came from starting with parallel spins.", "Any gap is under 0.05 eV, as the valence and conduction bands touch or nearly do.", "Its bands, in r²SCAN+rVV10, touch or overlap only slightly, and that functional can close a real gap."]}, "run_times": {"relaxation_and_ground_state": ["r²SCAN+rVV10 single point, 4 runs (2 atoms): from 7 s (1,024 k-points, light settings) to 10 s (6×6×6 k-mesh, spin-polarised) on 4 vCPUs (Intel Xeon), summing to 33 s.", "r²SCAN+rVV10 relaxation, 2 runs (2 atoms): 7 s (16×16×16 k-mesh, 3 steps) and 13 s (12×12×12 k-mesh, 4 steps) on 4 vCPUs (Intel Xeon).", "r²SCAN+rVV10 single point with band energies, 3 runs (2 atoms, 9×9×9 k-mesh): from 4 s (bands at 132 k-points) to 12 s (bands at 413 k-points) on 4 vCPUs (Intel Xeon), summing to 22 s.", "Together these used 5.0 vCPU-minutes."]}}